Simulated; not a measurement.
{"film": "amorphous Ga–Zn oxide (Ga:Zn = 2:1)", "defect": "an oxygen vacancy", "method": "Plane-wave PAW DFT in VASP 6.6.1, with the potentials In_d, Ga_d_GW, Zn, O and H, at 450 eV, in a periodic amorphous cell of about 72 metal atoms, made self-consistent at the one k-point (¼, ¼, ¼). Each run begins with a rough one in PBEsol, which in a charged cell gives a BRMIX warning, as it starts from neutral atoms. Every run is a single point at a structure that r²SCAN relaxed in our DFT code, in a cell that a learned potential had quenched. A defect's structure is a minimum from a search about one site. It needn't be the lowest there, nor its charge the stable one. The cell has one defect for about 100 O, and a uniform background cancels any charge. Its O are matched to the perfect film's by the least movement, which also names any vacant site, and a distance from the defect is from the nearest of that site and its H. r²SCAN and LAK are meta-GGAs, and HSE06 is a screened hybrid. A hyperfine coupling, as ESR or ENDOR sees it, is between the cell's one unpaired electron and a nucleus, with the atoms at rest, scalar relativity and no spin–orbit coupling. It has an isotropic (Fermi contact) part and a dipolar one, and its principal values include both. The core's polarisation is included for O, and left out for the metals. The nuclear g-factors are 5.586 for ¹H, −0.758 for ¹⁷O, 1.231 for ¹¹⁵In, 1.344 for ⁶⁹Ga and 0.350 for ⁶⁷Zn, from PySCF's table. An atom's spin is that within its own sphere, so the atoms' spins add up to less than one, and H's small sphere holds only about 37% of a neutral H atom's. The spread is the share of the atoms over which the spin lies, by the participation ratio of their spins' sizes. The pattern's standard deviation is that in field of all the ESR lines together, resolved splittings included, from the couplings of all the cell's In, Ga and H, taken as those isotopes, over all directions, at a g of 2 and in a much greater field. It isn't one line's width, and where one nucleus gives most of it, ESR may see separate lines. In, Ga and Zn count as bonded to O within 2.65, 2.35 and 2.5 Å, and to H within 2.45, 2.2 and 2.25, and H to O within 1.3.", "film's_making": "The film is modelled by 8 cubic, periodic and stoichiometric cells of 168 atoms, with no surface and no hydrogen of their own. A learned potential cooled each from a melt, at 10 K/ps from 1,900 to 700 K, at no pressure. r²SCAN relaxed the cells to zero pressure, though a cube keeps a shear stress of about 1 GPa, and aged them: it put a vacancy (neutral, and +2) or a proton at each O, or a hydride beside each metal atom, relaxed, undid that and relaxed again, and kept any form that was over 0.04 eV lower with no O–O or metal–metal bond. A wider search can still find lower ones. A sputtered or ALD film isn't made so, and its structure may differ.", "known_errors": "Such a form is almost never the stable one, and many sites have none. Of about 2,100, 99% lay over the mean of the two neighbouring charges in HSE06, and a neutral H atom by 1.7 to 3.2 eV. In eight small radicals in r²SCAN, each element's largest principal values were on average within 3% of those of PySCF with all electrons. In another, whose spin lies in a p orbital of O, r²SCAN's isotropic part there was 50% too large, and HSE06's 4%. At a Zn with spin in its d shell, the core's term that is left out can exceed the isotropic coupling. In six defects' cells in r²SCAN, four k-points moved the largest isotropic coupling by at most 3%, though in three the gap closed, so a larger cell, which wasn't tried, might not hold the electron so. LAK's and HSE06's values are at r²SCAN's structure, and would differ at their own. No second code has repeated a film.", "lab_check": "Against the largest principal values at ten nuclei, of interstitial Zn in ZnSe, H in CaF₂, muonium in MgO and the radicals ZnH, GaO and InO, HSE06's median miss was 5%, with eight within 30%, which passes our bars of 15% and three quarters. r²SCAN's was 5%, and LAK's 6%. But the only Ga and In among them, in GaO and InO, were 46 and 68% too small in HSE06, 30 and 44% in r²SCAN, and 10 and 12% in LAK. We found no measured coupling of a vacancy, or in a film.", "series": "Hyperfine couplings: oxygen vacancies in amorphous Ga–Zn oxide (Ga:Zn = 2:1)", "cell": {"name": "cell 7, site 112", "atoms_with_no_defect": "Ga48 Zn24 O96", "side_Å": 12.9, "film's_density_g/cm³": 5.08}, "charge": "+1", "metals_about_the_vacant_site_in_the_perfect_film": "Ga2Zn", "atoms_within_4_Å_of_the_defect_or_described_below,_by_their_numbers_in_this_cell,_xyz_in_Å": "the vacant site: 0.00 0.00 0.00; Zn 51: -0.54 0.80 -1.25; Ga 41: 1.19 -1.20 -0.19; O 87: 1.77 -0.54 1.50; O 91: 0.33 -2.51 0.89; O 107: 0.45 -1.94 -1.88; O 86: -2.47 0.80 -0.93; O 108: -0.43 2.66 -0.77; Ga 36: 1.46 0.92 2.52; O 166: -2.38 -0.62 1.91; O 106: 0.32 0.72 -3.07; Ga 13: -3.22 -0.32 0.33; O 161: 1.09 2.53 1.80; Ga 34: 0.60 -1.89 2.67; O 122: 2.95 -1.27 -0.88; Ga 38: 1.07 3.17 0.09; O 137: -2.87 -1.91 -0.66; Ga 8: 0.98 -0.94 -3.36; O 82: 0.36 -0.18 3.64; Zn 48: -1.87 0.28 3.51; Ga 3: 0.00 -3.71 -2.21; Ga 6: 0.74 2.27 -4.02", "electrons": "one more than O²⁻, OH⁻, H⁻ and H₂ need", "spin's_spread": {"r²SCAN": 0.041, "LAK": 0.043, "HSE06": 0.037}, "atom_with_the_most_spin_in_its_sphere": {"r²SCAN": "Ga 41", "LAK": "Ga 41", "HSE06": "Ga 41"}, "nuclei,_which_are_any_H_and_the_atoms_with_the_most_spin_or_contact_density": [{"nucleus": "⁶⁹Ga of atom 41", "neighbours": "O at 1.90, 1.90, 1.90 and 1.99 Å; nearest metal Zn at 2.85 Å", "from_the_defect_Å": 1.7, "in_the_perfect_film": "O at 1.84, 1.88, 1.91, 1.97 and 2.02 Å; nearest metal Ga at 2.94 Å", "moved_from_there_Å": 0.17, "spin_in_s,_p_and_d": {"r²SCAN": "0.069 0.072 0.016", "LAK": "0.067 0.069 0.015", "HSE06": "0.073 0.077 0.017"}, "isotropic_coupling_MHz": {"r²SCAN": 1323, "LAK": 1303, "HSE06": 1387}, "principal_values_MHz": {"r²SCAN": [1272, 1275, 1423], "LAK": [1249, 1250, 1408], "HSE06": [1333, 1335, 1493]}}, {"nucleus": "⁶⁷Zn of atom 51", "neighbours": "O at 1.92, 1.95 and 2.01 Å; nearest metal Ga at 2.85 Å", "from_the_defect_Å": 1.58, "in_the_perfect_film": "O at 1.90, 1.91, 1.96 and 1.97 Å; nearest metal Ga at 2.72 Å", "moved_from_there_Å": 0.43, "spin_in_s,_p_and_d": {"r²SCAN": "0.067 0.059 0.007", "LAK": "0.068 0.060 0.006", "HSE06": "0.070 0.060 0.007"}, "isotropic_coupling_MHz": {"r²SCAN": 306, "LAK": 297, "HSE06": 306}, "principal_values_MHz": {"r²SCAN": [294, 296, 328], "LAK": [285, 286, 320], "HSE06": [294, 295, 328]}}, {"nucleus": "¹⁷O of atom 87", "neighbours_(and_how_many_O_each_metal_has)": "Ga at 1.81 Å (4 O), Ga at 1.90 Å (4 O), Ga at 2.14 Å (5 O)", "from_the_defect_Å": 2.38, "in_the_perfect_film": "Ga at 1.81 Å (4 O), Ga at 1.97 Å (5 O), Ga at 2.13 Å (5 O)", "moved_from_there_Å": 0.6, "spin_in_s,_p_and_d": {"r²SCAN": "0.006 0.066 0.000", "LAK": "0.006 0.071 0.000", "HSE06": "0.006 0.063 0.000"}, "isotropic_coupling_MHz": {"r²SCAN": -48.8, "LAK": -51.0, "HSE06": -47.5}, "principal_values_MHz": {"r²SCAN": [-35.6, -35.7, -75.0], "LAK": [-37.9, -38.2, -77.0], "HSE06": [-34.6, -34.8, -73.1]}}, {"nucleus": "¹⁷O of atom 107", "neighbours_(and_how_many_O_each_metal_has)": "Ga at 1.86 Å (4 O), Ga at 1.86 Å (4 O), Ga at 1.99 Å (4 O)", "from_the_defect_Å": 2.73, "in_the_perfect_film": "Ga at 1.84 Å (4 O), Ga at 1.85 Å (4 O), Ga at 2.02 Å (5 O)", "moved_from_there_Å": 0.07, "spin_in_s,_p_and_d": {"r²SCAN": "0.013 0.048 0.000", "LAK": "0.012 0.051 0.000", "HSE06": "0.013 0.046 0.000"}, "isotropic_coupling_MHz": {"r²SCAN": -116, "LAK": -115, "HSE06": -118}, "principal_values_MHz": {"r²SCAN": [-107, -107, -136], "LAK": [-106, -106, -134], "HSE06": [-109, -109, -138]}}, {"nucleus": "⁶⁹Ga of atom 3", "neighbours": "O at 1.82, 1.85, 1.86 and 1.89 Å; nearest metal Ga at 3.03 Å", "from_the_defect_Å": 4.31, "in_the_perfect_film": "O at 1.82, 1.84, 1.84 and 1.90 Å; nearest metal Ga at 3.02 Å", "moved_from_there_Å": 0.04, "spin_in_s,_p_and_d": {"r²SCAN": "0.007 0.005 0.001", "LAK": "0.006 0.005 0.001", "HSE06": "0.006 0.006 0.001"}, "isotropic_coupling_MHz": {"r²SCAN": 131, "LAK": 120, "HSE06": 115}, "principal_values_MHz": {"r²SCAN": [127, 127, 139], "LAK": [115, 115, 128], "HSE06": [111, 111, 124]}}, {"nucleus": "⁶⁹Ga of atom 6", "neighbours": "O at 1.81, 1.84, 1.86 and 1.86 Å; nearest metal Zn at 3.12 Å", "from_the_defect_Å": 4.67, "in_the_perfect_film": "O at 1.81, 1.82, 1.84 and 1.86 Å; nearest metal Zn at 3.10 Å", "moved_from_there_Å": 0.1, "spin_in_s,_p_and_d": {"r²SCAN": "0.002 0.002 0.001", "LAK": "0.002 0.002 0.001", "HSE06": "0.002 0.002 0.001"}, "isotropic_coupling_MHz": {"r²SCAN": 48.5, "LAK": 42.5, "HSE06": 39.5}, "principal_values_MHz": {"r²SCAN": [46.8, 47.2, 51.5], "LAK": [40.8, 41.1, 45.6], "HSE06": [37.9, 38.2, 42.4]}}], "ESR_pattern's_standard_deviation_mT": {"whole": {"r²SCAN": 53.3, "LAK": 52.4, "HSE06": 55.7}, "without_the_nucleus_that_adds_most": {"r²SCAN": 6.1, "LAK": 5.5, "HSE06": 5.2}}, "run_times": ["r²SCAN single point with spin, and hyperfine couplings, in VASP (167 atoms): 1,401 s on 16 vCPUs (Intel Xeon).", "LAK single point with spin, and hyperfine couplings, in VASP (167 atoms): 2,766 s on 16 vCPUs (AMD EPYC).", "HSE06 single point with spin, and hyperfine couplings, in VASP (167 atoms): 3,369 s on 32 vCPUs (AMD EPYC)."]}